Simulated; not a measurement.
{"series": "cyclo[C(CHO)CHCHCHCH]* + O* → cyclo[C(CO)CHCHCHCH]* + OH*, on the clean faces of conductors", "what_changes": "the face", "about": "These values are gathered from the members' own records, and the series may have further members that aren't given here. A pair of members is compared in the methods that have both. The methods disagree on it if two put it in opposite orders, each by more than any stated margin, and it's otherwise too close to tell if one is within that margin. Signs are counted likewise. A percentage is null where the mean size is within the margin. Agreement between methods doesn't show that they're right.", "quantities": [{"quantity": "the reaction's energy, in eV", "methods_and_checks": ["Plane-wave PAW DFT. rev-vdW-DF2 made the structures and vibrations, from starts that learned potentials proposed, and r²SCAN+rVV10, optB88-vdW and RPBE are single points on those structures. optB88-vdW is close kin to rev-vdW-DF2, so their agreement shows little, and RPBE has no dispersion, so it binds large fragments too weakly. A star marks what is adsorbed. Each fragment is alone in its cell on a clean face, where a film that grows is crowded and rough. Energies are electronic, with no zero-point energy unless they say so. Against 9 binding energies of H, O and small molecules on Ru, Rh and Ir, derived from measurements, the mean absolute error was 0.33 eV (29% of the mean size) in rev-vdW-DF2, 0.49 (43%) in r²SCAN+rVV10, 0.33 (29%) in optB88-vdW and 0.29 (25%) in RPBE. In rev-vdW-DF2, all of them were too strong. RPBE's error is mostly that of NH₃ and two alkanes, which it binds too weakly or not at all. In rev-vdW-DF2, 7 differences between them of over 0.2 eV (0.61 on average) were 25% off, and 100% had the right sign. So rev-vdW-DF2 missed our pass mark (0.2 eV and 25%, with differences under 50% off and 85% right in sign). Trends between faces are barely tested. No measured case had a halogen, a precursor or a large ligand, or was on Mo or a compound."], "members": [{"member": "Ir(100)", "rev-vdW-DF2": -0.21, "r²SCAN+rVV10": -0.21, "optB88-vdW": -0.2, "RPBE": -0.44}, {"member": "Pt(111)", "rev-vdW-DF2": -0.43, "r²SCAN+rVV10": -0.33, "optB88-vdW": -0.45, "RPBE": -0.73}, {"member": "Rh(100)", "rev-vdW-DF2": 0.04, "r²SCAN+rVV10": 0.11, "optB88-vdW": 0.03, "RPBE": -0.27}], "agreement": {"margin": 0.05, "all methods but RPBE": {"on_each_member's_sign": {"agree": 2, "disagree": 0, "too_close_to_tell": 1}, "on_each_pair's_order": {"agree": 3, "disagree": 0}}, "all methods": {"on_each_member's_sign": {"agree": 2, "disagree": 1}, "on_each_pair's_order": {"agree": 3, "disagree": 0}}, "r²SCAN+rVV10 against rev-vdW-DF2": {"on_each_member's_sign": {"agree": 2, "disagree": 0, "too_close_to_tell": 1}, "on_each_pair's_order": {"agree": 3, "disagree": 0}, "mean_difference": 0.0567, "mean_absolute_difference_as_percent_of_the_mean_size": 25.0, "mean_absolute_difference_in_changes_between_members_as_percent_of_their_mean_size": 21.3}, "optB88-vdW against rev-vdW-DF2": {"on_each_member's_sign": {"agree": 2, "disagree": 0, "too_close_to_tell": 1}, "on_each_pair's_order": {"agree": 3, "disagree": 0}, "mean_difference": -0.00667, "mean_absolute_difference_as_percent_of_the_mean_size": 5.9, "mean_absolute_difference_in_changes_between_members_as_percent_of_their_mean_size": 6.4}, "RPBE against rev-vdW-DF2": {"on_each_member's_sign": {"agree": 2, "disagree": 0, "too_close_to_tell": 1}, "on_each_pair's_order": {"agree": 3, "disagree": 0}, "mean_difference": -0.28, "mean_absolute_difference_as_percent_of_the_mean_size": 123.5, "mean_absolute_difference_in_changes_between_members_as_percent_of_their_mean_size": 17.0}}}, {"quantity": "the barrier, as the rise from the reactants to the highest of them, the top and the products, in eV", "methods_and_checks": ["Plane-wave PAW DFT. rev-vdW-DF2 made the structures and vibrations, from starts that learned potentials proposed, and r²SCAN+rVV10, optB88-vdW and RPBE are single points on those structures. optB88-vdW is close kin to rev-vdW-DF2, so their agreement shows little, and RPBE has no dispersion, so it binds large fragments too weakly. A star marks what is adsorbed. Each fragment is alone in its cell on a clean face, where a film that grows is crowded and rough. Energies are electronic, with no zero-point energy unless they say so. Against 15 barriers of small molecules on Ru, Rh, Ir and NiAl, derived from measurements (three are those of functionals that match molecular beams, one of them RPBE), the mean absolute error was 0.41 eV (46% of the mean size) in rev-vdW-DF2, 0.50 (55%) in r²SCAN+rVV10, 0.35 (39%) in optB88-vdW and 0.16 (18%) in RPBE. On average rev-vdW-DF2 put the 7 from the gas 0.56 eV (77%) too low, the 5 splittings on the surface 0.29 eV (31%) too low and the 3 recombinations 0.28 eV (22%) too high. In rev-vdW-DF2, 29 differences between them of over 0.2 eV (0.87 on average) were 58% off, and 86% had the right sign. So rev-vdW-DF2 missed our pass mark (0.2 eV and 25%, with differences under 50% off and 85% right in sign). RPBE met it. Trends between faces are barely tested. No measured case had a halogen, a precursor or a large ligand, or was on Mo or a silicide."], "members": [{"member": "Ir(100)", "rev-vdW-DF2": 0.71, "r²SCAN+rVV10": 0.75, "optB88-vdW": 0.78, "RPBE": 0.79}, {"member": "Pt(111)", "rev-vdW-DF2": 1.3, "r²SCAN+rVV10": 1.43, "optB88-vdW": 1.33, "RPBE": 1.31}, {"member": "Rh(100)", "rev-vdW-DF2": 0.9, "r²SCAN+rVV10": 1.01, "optB88-vdW": 0.94, "RPBE": 0.91}], "agreement": {"margin": 0.05, "all methods but RPBE": {"on_each_member's_sign": {"agree": 3, "disagree": 0}, "on_each_pair's_order": {"agree": 3, "disagree": 0}}, "all methods": {"on_each_member's_sign": {"agree": 3, "disagree": 0}, "on_each_pair's_order": {"agree": 3, "disagree": 0}}, "r²SCAN+rVV10 against rev-vdW-DF2": {"on_each_member's_sign": {"agree": 3, "disagree": 0}, "on_each_pair's_order": {"agree": 3, "disagree": 0}, "mean_difference": 0.0933, "mean_absolute_difference_as_percent_of_the_mean_size": 9.6, "mean_absolute_difference_in_changes_between_members_as_percent_of_their_mean_size": 15.3}, "optB88-vdW against rev-vdW-DF2": {"on_each_member's_sign": {"agree": 3, "disagree": 0}, "on_each_pair's_order": {"agree": 3, "disagree": 0}, "mean_difference": 0.0467, "mean_absolute_difference_as_percent_of_the_mean_size": 4.8, "mean_absolute_difference_in_changes_between_members_as_percent_of_their_mean_size": 6.8}, "RPBE against rev-vdW-DF2": {"on_each_member's_sign": {"agree": 3, "disagree": 0}, "on_each_pair's_order": {"agree": 3, "disagree": 0}, "mean_difference": 0.0333, "mean_absolute_difference_as_percent_of_the_mean_size": 3.4, "mean_absolute_difference_in_changes_between_members_as_percent_of_their_mean_size": 11.9}}}]}